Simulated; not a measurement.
{"formula": "Sr2ZnReO6", "space_group": "P2_1/c", "property": "effective masses", "method": {"name": "r²SCAN without spin–orbit coupling or phonons, as the bare bands' conductivity masses, averaged over each edge's carriers at 300 K", "program": "The DFT code and BoltzTraP2 26.3.1", "known_error": "Our tests don't cover masses that fail their checks, or that are from a gap under 0.1 eV."}, "notes": ["Carrier masses, by BoltzTraP2 on the DFT code's bands in r²SCAN without spin–orbit coupling, whose gap is 0.06 eV. They are averaged over the carriers in all of a band edge's valleys at 300 K, with one relaxation time. Below, k is in the reciprocal axes of the conventional cell. The figures in these notes are only a guide, and aren't given as values.", "The remaining notes are on the crystal's structure and ground state.", "The magnetic orders were compared without spin–orbit coupling, which is strong on Re, and can change which is lowest.", "r²SCAN can choose the wrong magnetic order, or give one to a crystal that really has none."], "caution": "Some of these results are doubtful; see the notes after them.", "values": {"electron_mass_mₑ": null, "hole_mass_mₑ": null}, "structure": {"cell": {"a": 5.585, "b": 5.575, "c": 9.768, "beta": 125.26}, "sites": [["Sr", "4e", 0.2501, 0.019, 0.7513], ["Zn", "2a", 0, 0, 0], ["Re", "2d", 0.5, 0, 0.5], ["O", "4e", 0.2163, 0.2078, 0.4784], ["O", "4e", 0.2597, 0.7285, 0.4735], ["O", "4e", 0.3065, 0.0063, 0.2593]], "relaxed_in": "r²SCAN", "starting_structure": "a calculated one from the Materials Project"}, "ground_state": {"method": "r²SCAN", "program": "dft", "energy_above_hull_meV_per_atom": 17, "magnetic_order": "ferromagnetic"}, "notes_on_the_results": {"notes": ["Electrons, whose edge lies at Γ: 1.71 mₑ at 10° from a, 2.24 along b and 6.17 at 10° from the normal to the ab plane, with a harmonic mean of 2.52. Their density-of-states mass, that of one band with both spins which would hold as many carriers as all their valleys do, is 1.71 mₑ. At the edge's own wavevector, the next band of its spin lies 0.20 eV higher. Among the states within 0.1 eV of the edge, that vertical distance falls to about 0.01 eV. The other spin's edge lies about 0.34 eV higher.", "Holes, whose edge lies at a point near k = (0, 0.03, 0.38): 4.59 mₑ at 3° from the normal to the bc plane, 4.79 at 3° from c and 5.06 along b, with a harmonic mean of 4.81. Their density-of-states mass, that of one band with both spins which would hold as many carriers as all their valleys do, is 6.03 mₑ. At the edge's own wavevector, the next band of its spin lies 0.07 eV lower. Among the states within 0.1 eV of the edge, that vertical distance falls to zero. The other spin's edge lies about 2.19 eV lower.", "With a gap under 0.1 eV the masses are unsure, since a slight error in the levels could close it, or change a light mass greatly.", "The remaining notes are on the crystal's structure and ground state.", "Without a U, the gap in r²SCAN of a compound with moments on an open d shell can be several times too narrow."]}, "run_times": {"this_property": ["r²SCAN single point with band energies, 7 runs (20 atoms, 480 k-points, spin-polarised): from 38 s (bands at 282 k-points) to 75 s (bands at 320 k-points) on 16 vCPUs (AMD EPYC), summing to 5.5 min.", "BoltzTraP2, band interpolation and Boltzmann transport (20 atoms, 8 bands, 603 irreducible k-points): 27 s on 4 vCPUs (AMD EPYC).", "Together these used 89 vCPU-minutes."]}}